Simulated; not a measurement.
{"formula": "SiSe", "space_group": "Imma", "property": "electronic permittivity and Born charges", "method": {"name": "HSE06 perturbation theory, with the ions held, on the structure from r²SCAN+rVV10", "program": "dft", "known_error": "In our tests of HSE06 on 19 crystals without moments, the electronic permittivity was typically 2% from the measured one, and at worst 35% too low."}, "notes": ["The indices and the reflectance, at normal incidence, hold well below the gap and above the vibrations, and the polarisability is by Clausius and Mossotti's relation. A single permittivity is a mean over directions, and the single index and the reflectance follow from the mean electronic permittivity. The principal indices are listed lowest first, and the birefringence is their spread.", "Tensors have x along a and y in the plane of a and b, and a Born tensor is that of the atom at its site's listed position, with a row for each direction of the field."], "caution": "Some of these results are doubtful; see the notes after them.", "structure": {"cell": {"a": 3.503, "b": 3.964, "c": 15.145}, "sites": [["Si", "4e", 0, 0.25, 0.0426], ["Se", "4e", 0, 0.25, 0.3592]], "relaxed_in": "r²SCAN+rVV10", "starting_structure": "a calculated one from the Alexandria database"}, "values": {"electronic_permittivity": 6.1, "refractive_index": 2.47, "principal_refractive_indices": [2.158, 2.53, 2.689], "birefringence": 0.532, "reflectance_below_the_gap": 0.179, "electronic_polarisability_Å3_per_formula_unit": 7.9, "electronic_permittivity_tensor": [[7.23, 0, 0], [0, 6.4, 0], [0, 0, 4.66]], "born_charges_e": [{"site": "Si", "mean": 1.08, "tensor": [[2.25, 0, 0], [0, 0.48, 0], [0, 0, 0.5]]}, {"site": "Se", "mean": -1.08, "tensor": [[-2.25, 0, 0], [0, -0.48, 0], [0, 0, -0.5]]}]}, "ground_state": {"method": "r²SCAN+rVV10", "program": "dft", "energy_above_hull_meV_per_atom": 66, "magnetic_order": "none"}, "notes_on_the_results": {"notes": ["The field's first k-mesh was too coarse, so HSE06's response is from a finer one.", "Light that passes straight through the layers has indices of 2.530 and 2.689, which differ by 0.159.", "Where the gap without exact exchange is narrow or closed, as it is here, HSE06's electronic permittivity can be far off.", "The structure's stability wasn't tested in HSE06. In r²SCAN+rVV10 a vibration at Γ is imaginary, at 60i cm⁻¹.", "The remaining notes are on the crystal's structure and ground state.", "In r²SCAN+rVV10, a gap as narrow as this crystal's is often half the real one, or less."]}, "run_times": {"this_property": ["HSE06 single point (4 atoms, 72 k-points): 10 s on 16 vCPUs (Intel Xeon).", "HSE06 DFPT permittivity and Born charges with their ground state (4 atoms, 72 k-points): 5.0 min on 16 vCPUs (AMD EPYC).", "HSE06 DFPT permittivity and Born charges with their ground state (4 atoms, 405 k-points, 4,160-point k-mesh for the field's response in a reduced basis, 6,600-point k-mesh for the sum of the electric susceptibility, 4×4×4 k-mesh for the exact exchange in that response): 37 min on 32 vCPUs (Intel Xeon).", "Together these used 21 vCPU-hours."]}}